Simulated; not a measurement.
{"formula": "AgAl5Se8", "space_group": "P-42m", "property": "Bader charges", "method": {"name": "r²SCAN+rVV10, with Bader's analysis of the density", "program": "our DFT code", "known_error": "In our tests on over 100 crystals, our DFT code's and VASP's mean charges of an element differed by 0.01 e in the median, and by about 0.3 e at most, in perchlorates, where our DFT code's match a calculation with all the electrons."}, "notes": ["Sites are numbered by element in the order of the structure's list, and are given only where an element's atoms differ by 0.05 e or more.", "A Bader charge is not an oxidation state: in a salt it's usually smaller, and in an alloy it also counts how the atoms share the space.", "Our own script averages the atoms' charges, and gives any maximum of the density on a bond between two like atoms of a non-metal or metalloid to those atoms.", "The remaining notes are on the crystal's structure and ground state.", "r²SCAN+rVV10 puts Cu's and Ag's filled d levels too high, so such a compound's gap is typically 0.6 to 1.1 eV too narrow, and can close."], "structure": {"cell": {"a": 5.447, "c": 11.552}, "sites": [["Ag", "1a", 0, 0, 0], ["Al", "1b", 0.5, 0.5, 0.5], ["Al", "4m", 0, 0.5, 0.2562], ["Se", "4n", 0.2362, 0.2362, 0.3885], ["Se", "4n", 0.2689, 0.2689, 0.8611]], "relaxed_in": "r²SCAN+rVV10", "starting_structure": "a calculated one, made by putting other elements into a structure from the Materials Project or the Crystallography Open Database and relaxing it with the learned potential PET-OMat"}, "values": {"mean_charges_e": {"Ag": 0.32, "Al": 2.21, "Se": -1.42}, "charges_of_unlike_sites_e": {"Se1": -1.51, "Se2": -1.34}, "mean_basin_volumes_Å3": {"Ag": 23.2, "Al": 6.4, "Se": 35.9}}, "ground_state": {"method": "r²SCAN+rVV10", "program": "our DFT code", "energy_above_hull_meV_per_atom": 14, "magnetic_order": "none"}, "run_times": {"this_property": ["Our DFT code, r²SCAN+rVV10 single point with Bader charges (14 atoms, 128 k-points): 39 s on 4 vCPUs (AMD EPYC)."]}}